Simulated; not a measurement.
{"formula": "Ca6Sn2NF", "space_group": "Fm-3m", "property": "effective masses", "method": {"name": "r²SCAN without spin–orbit coupling or phonons, as the bare bands' conductivity masses, averaged over each edge's carriers at 300 K", "program": "The DFT code and BoltzTraP2 26.3.1", "known_error": "In our tests against HSE06 with spin–orbit coupling, r²SCAN's mean masses were 8% off for the electrons of 12 semiconductors and 13% off for the holes of nine, which were mostly too light."}, "notes": ["The distance to the next band is the least at one k-point, among the states within 0.1 eV of the edge.", "Spin–orbit coupling on its heavy atoms can change the masses markedly.", "Spin–orbit coupling splits a degenerate valence top, and in our tests on nine cubic crystals made the holes' density-of-states mass 1.8 times lighter.", "The remaining notes are on the crystal's structure and ground state.", "With spin–orbit coupling a gap in r²SCAN is usually too narrow, so it needn't be nearer the real one than the gap without."], "caution": "Some of these results are doubtful; see the notes after them.", "structure": {"cell": {"a": 9.78}, "sites": [["Ca", "24e", 0.241, 0, 0], ["Sn", "8c", 0.25, 0.25, 0.25], ["N", "4a", 0, 0, 0], ["F", "4b", 0.5, 0.5, 0.5]], "relaxed_in": "r²SCAN", "starting_structure": "a calculated one from the Materials Project"}, "values": {"electron_mass_mₑ": 0.13, "electron_density_of_states_mass_mₑ": 0.32, "effective_density_of_conduction_states_at_300_K_per_cm3": 4.5e+18, "conduction_bottom_at": "Γ", "distance_to_the_next_conduction_band_eV": 0.0, "hole_mass_mₑ": 0.13, "hole_density_of_states_mass_mₑ": 0.49, "effective_density_of_valence_states_at_300_K_per_cm3": 8.7e+18, "valence_top_at": "Γ", "distance_to_the_next_valence_band_eV": 0.0}, "ground_state": {"method": "r²SCAN", "program": "dft", "energy_above_hull_meV_per_atom": 0, "magnetic_order": "none"}, "notes_on_the_results": {"notes": ["Two bands meet at the conduction bottom.", "Three bands meet at the valence top.", "A check of the slopes at some points suggests that the interpolation makes the holes about 10% too light.", "The remaining notes are on the crystal's structure and ground state.", "In r²SCAN, a gap as narrow as this crystal's is often half the real one, or less."]}, "run_times": {"this_property": ["r²SCAN single point with band energies, 3 runs (10 atoms, 5×5×5 k-mesh): from 8 s (bands at 16 k-points) to 16 s (bands at 59 k-points) on 4 vCPUs (AMD EPYC), summing to 39 s.", "r²SCAN single point with band energies, 3 runs (10 atoms, 5×5×5 k-mesh): from 10 s (bands at 320 k-points) to 13 s (bands at 148 k-points) on 16 vCPUs (AMD EPYC), summing to 35 s.", "BoltzTraP2, band interpolation and Boltzmann transport (10 atoms, 5 bands, 253 irreducible k-points): 10 s on 4 vCPUs (Intel Xeon).", "Together these used 13 vCPU-minutes."]}}